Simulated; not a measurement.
{"formula": "C10H16ClN3O3", "space_group": "P-1", "property": "refractive index and optical absorption", "method": {"name": "r²SCAN+rVV10 by independent particles, moved to HSE06's gap, without excitons, local fields, phonons or spin–orbit coupling", "program": "dft", "known_error": "In our tests on three crystals of molecules or rare-gas atoms the refractive index was 6 to 9% too high, partly because their relaxed cells are denser than the measured ones."}, "notes": ["Local fields, which are strong in a molecule or a molecular ion, would lower the index most along its bonds, and can halve the birefringence, though they hardly changed a carbonate's.", "The onsets rest on HSE06's gap, which is too narrow in such crystals, and leave out excitons, which lower a real edge and so take back much of that error, or reverse it. In our two tests, that gap lay 0.3 and 0.4 eV above the measured edge of absorption.", "Coordinates of k are in the reciprocal axes of the conventional cell."], "caution": "Some of these results are doubtful; see the notes after them.", "values": {"refractive_index_at_long_wavelengths": 1.84, "electronic_permittivity": 3.4, "refractive_index_at_589_nm": 2.04, "refractive_index_at_589_nm_by_polarisation": {"at 23° from a": 1.58, "at 16° from c": 1.81, "at 37° from b": 2.6}, "birefringence_at_long_wavelengths": 0.6, "birefringence_at_589_nm": 1.019, "abbe_number": null, "onset_of_direct_absorption_at_1_per_μm_eV": 2.67, "onset_above_band_gap_eV": 0.06, "onset_of_direct_absorption_at_10_per_μm_eV": 2.78, "direct_absorption_at_589_nm_per_μm": 0, "efficiency_of_an_ideal_solar_cell_0.5_μm_thick_by_direct_absorption_percent": 7.6}, "structure": {"cell": {"a": 7.218, "b": 9.093, "c": 9.534, "alpha": 109.63, "beta": 90.9, "gamma": 96.48}, "sites": [["C", "2i", 0.1136, 0.4033, 0.3219], ["C", "2i", 0.2093, 0.4971, 0.1145], ["C", "2i", 0.2218, 0.0555, 0.5983], ["C", "2i", 0.2405, 0.9469, 0.6705], ["C", "2i", 0.2569, 0.0186, 0.4475], ["C", "2i", 0.2898, 0.8017, 0.5916], ["C", "2i", 0.3058, 0.873, 0.3683], ["C", "2i", 0.3035, 0.4763, 0.4008], ["C", "2i", 0.3218, 0.7593, 0.4378], ["C", "2i", 0.3957, 0.566, 0.2007], ["H", "2i", -0.0073, 0.3205, 0.1075], ["H", "2i", 0.0114, 0.4866, 0.3552], ["H", "2i", 0.0647, 0.2963, 0.3448], ["H", "2i", 0.1107, 0.584, 0.1415], ["H", "2i", 0.2047, 0.266, 0.1223], ["H", "2i", 0.224, 0.4546, -0.0052], ["H", "2i", 0.2177, 0.9772, 0.7882], ["H", "2i", 0.244, 0.1028, 0.3916], ["H", "2i", 0.2928, 0.5054, 0.5202], ["H", "2i", 0.3057, 0.7221, 0.6522], ["H", "2i", 0.2941, 0.0058, 0.0766], ["H", "2i", 0.3264, 0.8468, 0.2507], ["H", "2i", 0.4033, 0.3907, 0.3662], ["H", "2i", 0.4517, 0.1455, 0.1122], ["H", "2i", 0.4566, 0.6644, 0.1689], ["H", "2i", 0.4936, 0.478, 0.1739], ["O", "2i", 0.1273, 0.2313, 0.8114], ["O", "2i", 0.1508, 0.3003, 0.6147], ["O", "2i", 0.3236, 0.1176, 0.1352], ["N", "2i", 0.1269, 0.3612, 0.1574], ["N", "2i", 0.1641, 0.2036, 0.6791], ["N", "2i", 0.3717, 0.6137, 0.3608], ["Cl", "2i", 0.2895, 0.7588, 0.9453]], "relaxed_in": "r²SCAN+rVV10", "starting_structure": "a measured one from the Crystallography Open Database"}, "ground_state": {"method": "r²SCAN+rVV10", "program": "dft", "energy_above_hull_meV_per_atom": 255, "magnetic_order": "none"}, "notes_on_the_results": {"notes": ["Every transition is moved up by 0.68 eV, which makes the least direct gap 2.61 eV, as in HSE06. That is also its band gap.", "The transition across r²SCAN+rVV10's least direct gap, at the zone-boundary point k = (0.5, −0.5, 0), is forbidden or nearly so: its Kane energy 2|p|²/m is under 0.01 eV. The first transition at that point whose mean Kane energy is 1 eV or more lies 0.17 eV higher.", "Some polarisation reaches 1 per μm at 2.65 eV, but from 3.46 to 4.03 eV none does, and only at 4.23 eV do they all. The first polarisation lies at 50° from b and the last at 25° from a, 35° apart. In between, the strongest absorption falls back to 0.00 per μm, at 3.46 eV.", "Up to 10 eV, the mean ε₂, smoothed by 0.1 eV, has 5 peaks, of which the lowest in energy and the most prominent are 8.3 at 3.0 eV, 1.6 at 5.4 eV, 1.8 at 6.1 eV and 2.0 at 7.2 eV.", "The mean index rises by 0.3817 from 656 to 486 nm, for an Abbe number of 2.7, which doesn't count, since the crystal absorbs at or near those wavelengths.", "Sunlight (AM1.5G) offers 4.9 mA/cm² above the band gap of 2.61 eV, of which a film 500 nm thick on a mirror, with no reflection at its front, absorbs 3.6. With only the radiative loss of a perfect absorber with that gap, a film's efficiency would be 7.6%.", "A weaker band lies below the main absorption, and the onset at 1 per μm may be either's.", "The remaining notes are on the crystal's structure and ground state.", "Its volume ends 6% smaller than in the measured structure from which it began. The calculation leaves out thermal and zero-point expansion.", "In our tests on crystals of molecules, so narrow a gap in r²SCAN+rVV10 was typically 25 to 40% narrower than HSE06's, which may itself be too narrow."]}, "run_times": {"this_property": ["HSE06 single point with band energies (66 atoms, 24 k-points, bands at 4 k-points): 84 s on 32 vCPUs (Intel Xeon).", "r²SCAN+rVV10 single point with independent-particle optics (66 atoms, 36 k-points, 245 bands, k·p interpolation between the k-points): 75 s on 16 vCPUs (Intel Xeon).", "r²SCAN+rVV10 single point with independent-particle optics (66 atoms, 36 k-points, 1 k-point for the optics, 84 empty bands): 25 s on 16 vCPUs (AMD EPYC).", "Together these used 71 vCPU-minutes."]}}